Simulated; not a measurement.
{"material": "amorphous Si₅₂Ca₂₉P₁₁B₈ oxide", "family": "silicate glasses and oxynitrides", "design": {"base": "Si", "second": "B", "second_percent": 8, "third": "Ca", "third_percent": 29, "fourth": "P", "fourth_percent": 11, "nitrogen": 0}, "nominal_atomic_percent": {"B": 2.94, "Ca": 10.64, "O": 63.3, "P": 4.04, "Si": 19.08}, "method": "One cell of this glass, which learned potentials quenched from the melt and DFT then relaxed. One cell's values scatter about the glass's. Springs kept the hot anions from pairing. So fast a quench leaves more disorder than a real glass has, and the composition may really crystallise or unmix. VASP then calculated the cells in r²SCAN+rVV10 at one k-point, without spin. A learned potential proposes how the ions follow a strain or a field, and directions in which it slides are pinned. That can leave one cell's modulus a fifth too high. The moduli are Voigt's averages, an upper bound. Neighbours are counted within 1.32 times the cation's usual distance to its three nearest anions, and their means are over the cations. The mean bond length averages each kind of bond's median. The formation energy is from the elements' crystals and molecules, with no correction. The electrons' responses are plain r²SCAN's. The spectrum is of independent electrons on a finer mesh, with the empty bands raised by HSE06's shift. Tauc's line is fitted where α is 30,000 to 200,000 per cm, and no gap is given where it ends well below the cells' lowest transitions. The index is at 633 nm, from ε∞ in a finite field, with that spectrum's dispersion.", "check_against_measurements": {"summary": "Against measurements on dense films and bulk glasses of oxides and oxynitrides, this method's mean error, and its root-mean-square error in a change, were: density 1% low and 5% (45 cases); Young's modulus 18% low and 21% (29 cases); index 1% high and 3% (34 cases); dielectric constant κ 3% low and 37% (76 cases); Tauc gap 13% low and 23% (31 cases, and 1 with no value). Over amorphous materials of all sorts, they were 1% high and 2% for 50 bond lengths, and 1% high and 13% for 53 coordination numbers. No formation energy or thermal conductivity was compared.", "properties": {"density": {"bar": "met", "least_change_taken_as_resolved": "12%"}, "Young's modulus": {"bar": "missed, with an error in a change of 21% (23% among films), against a bar of 11% and 64% for predicting no change", "least_change_taken_as_resolved": "26%"}, "refractive index": {"bar": "missed, with an error in a change of 4.1% among films, against a bar of 3.5% and 19% for predicting no change", "least_change_taken_as_resolved": "7%"}, "dielectric constant κ": {"bar": "missed, with an error in a change of 37% (45% among films), against a bar of 15% and 90% for predicting no change", "least_change_taken_as_resolved": "45%"}, "Tauc gap": {"bar": "missed, with an error in a change of 23%, against a bar of 9% and 39% for predicting no change", "least_change_taken_as_resolved": "26%"}, "mean bond length": {"bar": "missed, with an error in a change of 2.7% among films, against a bar of 2% and 22% for predicting no change", "least_change_taken_as_resolved": "4%"}, "mean coordination number": {"bar": "missed, with an error in a change of 13% (15% among films), against a bar of 10% and 69% for predicting no change", "least_change_taken_as_resolved": "17%"}}}, "atoms_in_the_cell": {"B": 2, "Ca": 11, "O": 62, "P": 4, "Si": 19}, "density_g_per_cm3": 2.62, "mean_coordination": 4.722, "mean_bond_length_angstrom": 1.948, "formation_energy_ev_per_atom": -3.019, "failures": ["It gave no elastic constants. They came out unstable, which this method's noise can cause."], "structure_from_the_learned_potential": {"cubic_cell_side_angstrom": 11.079, "positions_angstrom": {"B": [[10.448, 2.696, 8.746], [5.299, 5.55, 1.181]], "Ca": [[1.344, 5.078, 6.287], [3.245, 3.881, 3.089], [7.473, 2.725, 7.853], [5.263, 3.884, 10.059], [7.971, 2.595, 2.414], [1.163, 10.709, 4.613], [8.247, 6.313, 1.622], [9.801, 8.323, 4.698], [5.703, 1.099, 4.416], [10.845, 4.864, 3.37], [4.524, 5.943, 6.787]], "O": [[5.637, 7.593, 7.309], [10.362, 4.761, 1.01], [3.941, 0.28, 0.739], [10.134, 3.006, 7.367], [7.691, 7.413, 8.954], [7.366, 9.602, 7.56], [2.647, 5.558, 8.259], [8.484, 10.17, 5.481], [10.385, 10.773, 10.878], [6.462, 5.035, 0.817], [6.69, 7.432, 2.773], [9.68, 1.394, 5.302], [10.247, 2.057, 2.739], [7.844, 0.689, 3.5], [4.159, 1.73, 5.95], [6.393, 1.889, 9.789], [4.416, 6.092, 0.218], [9.221, 6.028, 10.43], [4.244, 8.702, 0.722], [10.327, 6.132, 5.446], [4.812, 5.593, 2.493], [9.469, 1.696, 9.201], [0.71, 2.256, 8.941], [2.796, 0.733, 8.387], [4.226, 7.365, 4.229], [10.72, 7.188, 2.615], [0.35, 3.45, 5.109], [10.281, 10.386, 3.751], [1.807, 8.439, 3.62], [4.228, 9.973, 9.553], [2.404, 7.393, 6.029], [5.035, 3.635, 7.472], [0.898, 1.259, 6.499], [2.358, 9.372, 7.807], [3.983, 3.081, 0.744], [8.4, 4.846, 3.343], [10.744, 2.182, 0.341], [9.4, 5.719, 7.92], [7.152, 0.879, 6.651], [8.098, 4.641, 5.968], [6.614, 3.166, 4.23], [2.578, 3.083, 7.362], [6.274, 10.493, 11.052], [2.588, 7.51, 10.066], [1.308, 3.129, 2.095], [0.415, 9.121, 6.03], [1.048, 0.637, 1.61], [1.754, 10.393, 10.289], [0.677, 5.759, 10.213], [6.06, 1.631, 1.352], [1.966, 5.791, 4.029], [0.786, 7.336, 8.087], [8.176, 7.357, 6.34], [7.189, 4.737, 9.033], [0.796, 9.179, 1.298], [10.187, 3.918, 9.626], [8.304, 1.128, 0.406], [6.147, 5.737, 4.752], [5.96, 10.103, 5.457], [3.601, 4.192, 5.486], [3.98, 1.694, 3.009], [2.242, 7.041, 1.507]], "P": [[0.313, 2.061, 1.767], [10.446, 5.029, 10.623], [7.136, 10.493, 6.29], [3.954, 3.09, 6.517]], "Si": [[9.702, 1.14, 10.689], [1.73, 6.491, 9.138], [4.378, 1.711, 1.46], [1.022, 7.889, 2.227], [7.295, 4.561, 4.52], [1.418, 8.361, 6.981], [1.74, 1.77, 7.825], [2.765, 10.334, 9.022], [9.08, 0.202, 4.345], [3.386, 7.356, 0.386], [8.252, 5.901, 9.068], [4.693, 10.112, 0.016], [2.618, 7.209, 4.388], [5.55, 6.672, 3.542], [7.123, 7.976, 7.527], [6.721, 0.996, 11.057], [0.763, 10.522, 0.46], [10.754, 2.329, 6.002], [9.041, 5.934, 6.37]]}}, "structure_relaxed_by_dft": {"cubic_cell_side_angstrom": 11.021, "positions_angstrom": {"B": [[10.441, 2.701, 8.685], [5.304, 5.5, 1.199]], "Ca": [[1.304, 5.026, 6.28], [3.195, 3.872, 3.08], [7.413, 2.716, 7.826], [5.177, 3.897, 9.979], [7.926, 2.637, 2.363], [1.184, 10.635, 4.561], [8.24, 6.347, 1.638], [9.728, 8.27, 4.661], [5.672, 1.085, 4.338], [10.787, 4.811, 3.346], [4.473, 5.95, 6.773]], "O": [[5.586, 7.589, 7.308], [10.28, 4.69, 1.031], [3.906, 0.273, 0.71], [10.195, 3.047, 7.298], [7.652, 7.404, 8.936], [7.345, 9.581, 7.516], [2.612, 5.506, 8.252], [8.439, 10.123, 5.418], [10.301, 10.703, 10.766], [6.471, 4.983, 0.849], [6.661, 7.432, 2.794], [9.654, 1.383, 5.262], [10.18, 2.046, 2.71], [7.809, 0.703, 3.438], [4.176, 1.742, 5.907], [6.299, 1.878, 9.73], [4.418, 6.037, 0.223], [9.174, 6.0, 10.412], [4.234, 8.638, 0.771], [10.282, 6.081, 5.435], [4.797, 5.565, 2.506], [9.408, 1.727, 9.107], [0.737, 2.193, 8.912], [2.857, 0.719, 8.346], [4.179, 7.345, 4.222], [10.623, 7.127, 2.592], [0.431, 3.39, 5.023], [10.243, 10.318, 3.693], [1.761, 8.392, 3.596], [4.235, 9.858, 9.509], [2.346, 7.323, 6.008], [5.021, 3.642, 7.433], [0.933, 1.213, 6.461], [2.36, 9.316, 7.736], [3.932, 3.082, 0.719], [8.361, 4.863, 3.357], [10.682, 2.161, 0.315], [9.358, 5.7, 7.912], [7.131, 0.899, 6.588], [8.05, 4.597, 5.972], [6.567, 3.158, 4.19], [2.581, 3.06, 7.316], [6.259, 10.424, 0.003], [2.595, 7.484, 10.024], [1.303, 3.094, 2.055], [0.381, 9.073, 5.995], [1.019, 0.608, 1.577], [1.746, 10.315, 10.205], [0.676, 5.768, 10.243], [6.001, 1.631, 1.359], [1.922, 5.747, 3.997], [0.754, 7.308, 8.086], [8.122, 7.315, 6.319], [7.147, 4.717, 9.017], [0.754, 9.087, 1.242], [10.198, 3.92, 9.568], [8.245, 1.161, 0.378], [6.112, 5.728, 4.768], [5.925, 10.06, 5.426], [3.588, 4.199, 5.458], [3.903, 1.679, 2.987], [2.227, 6.974, 1.513]], "P": [[0.301, 2.037, 1.737], [10.397, 5.002, 10.599], [7.109, 10.456, 6.24], [3.949, 3.094, 6.473]], "Si": [[9.635, 1.14, 10.59], [1.707, 6.461, 9.129], [4.316, 1.709, 1.439], [0.989, 7.823, 2.2], [7.251, 4.546, 4.519], [1.377, 8.311, 6.955], [1.773, 1.733, 7.789], [2.787, 10.254, 8.962], [9.048, 0.211, 4.28], [3.383, 7.296, 0.403], [8.205, 5.888, 9.055], [4.679, 10.031, 0.034], [2.572, 7.161, 4.37], [5.518, 6.658, 3.552], [7.081, 7.957, 7.505], [6.66, 0.998, 11.002], [0.736, 10.441, 0.419], [10.756, 2.3, 5.942], [8.994, 5.894, 6.362]]}}, "run_times": ["melt and quench on the learned potential PET-MAD-S 1.6 (with VASP's single points, to correct its pressure), 6 runs (98 to 101 atoms): 6,614 to 8,567 s each on 4 vCPUs (AMD EPYC).", "r²SCAN+rVV10 relaxation in VASP, 6 runs (98 to 101 atoms): 311 to 1,394 s each on 16 vCPUs (AMD EPYC, Intel Xeon).", "r²SCAN response to a field in VASP, 4 runs (98 to 101 atoms): 1,269 to 1,891 s each on 16 vCPUs (AMD EPYC).", "r²SCAN response to a field in VASP (again, by damped steps, as the Born charges had missed their sum rule), 2 runs (98 to 101 atoms): 1,033 to 2,624 s each on 16 vCPUs (AMD EPYC, Intel Xeon).", "r²SCAN+rVV10 force constants in VASP, 4 runs (98 to 101 atoms): 457 to 1,129 s each on 16 vCPUs (AMD EPYC, Intel Xeon).", "r²SCAN+rVV10 elastic constants in VASP, 5 runs (98 to 101 atoms): 676 to 1,458 s each on 16 vCPUs (AMD EPYC).", "HSE06 levels in VASP, 4 runs (98 to 101 atoms): 155 to 291 s each on 16 vCPUs (AMD EPYC, Intel Xeon).", "r²SCAN optical spectrum in VASP, 4 runs (98 to 101 atoms): 636 to 749 s each on 16 vCPUs (AMD EPYC, Intel Xeon).", "r²SCAN+rVV10 elastic constants in VASP, with no result: 778 s on 16 vCPUs (AMD EPYC)."]}